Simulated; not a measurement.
{"formula": "Pd2Pt5Bi", "space_group": "Pbam", "property": "plasma frequency and Fermi velocity", "method": {"name": "r²SCAN", "program": "The DFT code and BoltzTraP2 26.3.1", "known_error": "In our tests on 28 metals, its plasma frequencies missed the measured ones by 13% in the median and were mostly too high, most of all in the magnets Fe and FeSn, at 1.7 and 2.6 times the measured."}, "notes": ["BoltzTraP2 interpolated the bands from 2448 irreducible k-points. The sums over the Fermi surface are at 300 K, without spin–orbit coupling. The plasma frequency is Drude's, unscreened. All electrons are taken to have one mean free path λ, which isn't calculated. Correlations that make electrons heavier are left out."], "structure": {"cell": {"a": 5.675, "b": 11.331, "c": 4.045}, "sites": [["Pd", "4g", 0.2371, 0.377, 0], ["Pt", "2b", 0, 0, 0.5], ["Pt", "4g", 0.2249, 0.1329, 0], ["Pt", "4h", 0.0228, 0.751, 0.5], ["Bi", "2d", 0, 0.5, 0.5]], "relaxed_in": "r²SCAN", "starting_structure": "a calculated one from the Alexandria database"}, "values": {"plasma_frequency_eV": 3.36, "rms_fermi_velocity_1e5_m_per_s": 2.82, "resistivity_times_mean_free_path_1e-16_ohm_m2": 13.9, "lowest_plasma_frequency_eV": 3.04, "highest_plasma_frequency_eV": 3.61, "resistivity_times_mean_free_path_along_best_axis_1e-16_ohm_m2": 13.2, "resistivity_times_mean_free_path_along_worst_axis_1e-16_ohm_m2": 14.4}, "ground_state": {"method": "r²SCAN", "program": "dft", "energy_above_hull_meV_per_atom": 61, "magnetic_order": "none"}, "notes_on_the_results": {"notes": ["The plasma frequency is 3.61 eV along a, 3.40 along b and 3.04 along c, with a root mean square of 3.36. On their own k-mesh, these sums have 0.88 states per eV and atom at the Fermi level.", "The resistivity times λ is 13.2 × 10⁻¹⁶ Ω m² along a, 14.1 along b and 14.4 along c, with a harmonic mean of 13.9."]}, "run_times": {"this_property": ["r²SCAN single point with band energies, 13 runs (16 atoms, 180 k-points): from 20 s (bands at 150 k-points) to 92 s (bands at 320 k-points) on 16 vCPUs (Intel Xeon), summing to 13 min.", "BoltzTraP2, band interpolation and Boltzmann transport, 5 runs (16 atoms, 15 bands): from 5 s (64 irreducible k-points) to 36 s (2,448 irreducible k-points) on 4 vCPUs (AMD EPYC), summing to 64 s.", "Together these used 3.5 vCPU-hours."]}}